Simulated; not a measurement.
{"property": "adsorption energy", "adsorbate": "ClF3", "adsorbate_name": "chlorine trifluoride", "adsorbate_formula": "ClF3", "surface": "Ru(0001), with a full layer of H in fcc hollows", "series": ["Adsorption of fluorinating gases on Ru(0001), with a full layer of H in fcc hollows, changing the gas", "Adsorption of the compounds MF3 on Ru(0001), with a full layer of H in fcc hollows, changing the central atom M", "Adsorption of ClF3 on Ru(0001), changing how the surface is ended"], "definition": "The energy of the slab with one adsorbate, less those of the relaxed clean slab and the free adsorbate, so that a negative one means binding. It has no zero-point, thermal or spin–orbit term.", "method": "Plane-wave PAW DFT, with a dipole correction and Gaussian smearing of 0.2 eV, extrapolated to none. r²SCAN+rVV10 relaxed the slabs at a cutoff of 570 eV with a shifted 2×2 mesh, and their energies are single points with a shifted 3×3 mesh. rev-vdW-DF2 and vdW-DF2 each relaxed the lowest structure and its references again, with no search of its own (so a looser form may be lower in it) and with the slab scaled to its own lattice, at 510 eV (570 for vdW-DF2). The free adsorbate is in a box, at Γ with 0.01 eV of smearing. The DFT code's cutoffs are the middle of a smooth edge, and its single points have its search for lower electronic states. The slab's runs have no spin.", "slab": "The slab was cut from the bulk crystal, with 4 atomic layers. The lowest 2 are held at the bulk's places. Its cell has 64 Ru and 16 H, and one adsorbate on one side, which is 0.99 per nm².", "search": "The learned potential PET-MAD with D3 and another learned potential proposed poses from 208 starts and 48 further moves. DFT took a few steps in 13 trials, and went on to relax 5. The search was for the whole molecule, and didn't look for its reactions, whose products may lie much lower. Starts were put in contact, so a barrier may lie between the gas and a structure here.", "known_errors": "This sort of face wasn't checked against measurements. On others r²SCAN+rVV10 mostly bound small adsorbates too strongly, with mean errors of 23% for atoms, radicals and CO on bare metals, 31% for other molecules there and 41% on bare conducting compounds. Against the RPA on its own structures, on Cu, Ru, Mo and TiN, r²SCAN+rVV10 bound molecules more strongly by 0.42 eV on average (44%, in 38 cases), and atoms and radicals by 0.45 eV (12%, in 17). rev-vdW-DF2 did so by 21% and 13%. In 70 random cases, two searches that were at least as thorough as this one differed by over 0.05 eV in five (by up to 1.2 eV, or about 50%), and in a sixth only one of them found a minimum with the molecule whole. So a lower structure is missed in a few per cent or more. In 25 cases, 1.3 to 2 times the area moved the energy by 0.02 eV on average (1%), and 0.19 at most. On ten metallic faces two more held layers moved CO's and O's energies by 0.06 eV on average (2%), and by 0.13 at most.", "adsorption_energy_eV": {"r²SCAN+rVV10": -0.5, "rev-vdW-DF2": -0.51, "vdW-DF2": null}, "why_null": {"vdW-DF2": "It didn't keep this form in that functional. It is split into ClF2 (bonded to the surface's Ru) and F (bonded to the surface's Ru). Within the adsorbate 1 Cl–F bond opened."}, "agreement": "The 2 functionals agree on the sign. They span 0.01 eV, or 2% of r²SCAN+rVV10's value.", "lower_product_from_another_start": {"about": "So in r²SCAN+rVV10 the whole adsorbate is at best metastable. The barrier to this wasn't calculated and may be high, and other products may lie lower.", "binding": "It is split into ClF2 (bonded to the surface's Ru) and F (bonded to the surface's Ru). Within the adsorbate 1 Cl–F bond opened. Within the slab 5 Ru–H bonds opened and 1 Ru–H and 1 H–H bonds formed.", "energy_from_the_same_zero_eV": {"r²SCAN+rVV10": -2.97, "rev-vdW-DF2": -2.65, "vdW-DF2": null}, "why_null": {"vdW-DF2": "It didn't keep this form in that functional. It is split into ClF (bonded to the surface's Ru) and 2 × F (bonded to the surface's Ru). H2 came loose from the slab. Within the adsorbate 2 Cl–F bonds opened. Within the slab 6 Ru–H bonds opened and 1 H–H bond formed."}}, "log10_of_the_desorption_rate_per_s": {"about": "Only an estimate, which takes the binding energy for the barrier. Its prefactor of 1e16 per second is assumed, and could be off by two or three powers of ten. Each 0.1 eV of error in the energy is about another, and r²SCAN+rVV10 mostly binds too strongly, so the true rate is probably higher, and may lie outside the range. A reaction may come first.", "150 °C": {"r²SCAN+rVV10": 10, "range_over_the_functionals": [10, 10]}, "300 °C": {"r²SCAN+rVV10": 12, "range_over_the_functionals": [12, 12]}}, "in_r²SCAN+rVV10": {"geometry": {"about": "A bond here is a distance within 0.4 Å of the sum of two covalent radii, or 0.3 Å with H, and a partial one within about 0.7 Å.", "binding": "Its Cl is near enough to the surface's Ru for a long or partial bond.", "bonds_to_the_surface": {"adsorbate Cl (which had bonds to 3 F) to surface Ru (which had 3 H among its neighbours)": {"ang": [3.09], "bond_index_ICOBI": [0.14]}}, "height_of_its_lowest_Cl_over_the_outermost_Ru_ang": 3.12, "its_most_changed_bonds_free_and_adsorbed_ang": {"Cl–F": [[1.614, 1.717], [1.713, 1.772], [1.713, 1.758]]}, "angles_free_and_adsorbed_deg": {"at its bonded Cl": [[87.7, 87.7, 175.5], [88.2, 88.4, 176.6]]}, "largest_move_in_the_slab_but_for_H_ang": {"Ru": 0.04}, "shortest_distance_to_its_periodic_images_ang": 7.28}, "parts_of_the_energy_eV": {"straining_the_slab": 0.02, "straining_the_adsorbate": 0.18, "joining_the_two_in_those_shapes": -0.7}, "rVV10's_term_within_the_whole_eV": -0.25, "bader_charges_e": {"net_on_the_adsorbate's_atoms": -0.35, "at_its_closest_bonds_before_and_after": {"adsorbate Cl (which had bonds to 3 F)": [1.31, 1.02], "surface Ru (which had 3 H among its neighbours)": [0.21, 0.21]}}, "dipole_of_the_free_adsorbate_debye": 0.57, "work_function_clean_and_covered_eV": [5.08, 6.21], "d_band_centre_of_the_clean_site_from_the_fermi_level_eV": {"Ru": -1.82}, "vibrations": {"about": "Harmonic and unscaled. The slab is fixed. Modes against the surface are rough, and those under 100 cm⁻¹ aren't listed.", "free_per_cm": [741, 699, 522, 418, 326, 309], "adsorbed_per_cm": [587, 498, 468, 314, 309, 266], "change_of_zero_point_energy_on_adsorption_eV": -0.02}, "structure": {"about": "In Å, from the slab's nearest atom, with z along the outward normal.", "cell_ang": [[10.788, 0.0, 0.0], [-5.394, 9.343, 0.0], [0.0, 0.0, 28.0]], "adsorbate": ["Cl -1.44 0.54 2.13", "F -0.45 -0.93 2.14", "F -1.39 0.52 3.85", "F -2.43 1.99 2.22"], "nearest_atoms_of_the_slab": ["H 0.00 0.00 0.00", "H -1.35 2.30 0.01", "H -2.72 -0.03 0.02", "H -1.39 -2.38 0.04", "H -4.08 2.29 0.04", "Ru -1.37 0.74 -0.96", "H 1.34 -2.38 0.05", "Ru -0.02 -1.60 -1.00", "Ru -2.72 3.08 -1.00", "H -2.72 4.64 0.04", "Ru -4.08 0.74 -1.00", "H 2.67 -0.04 0.05", "H 1.33 2.30 0.04"]}}, "as_the_other_functionals_relaxed_it": {"rev-vdW-DF2": {"lattice_longer_by_percent": 0.5, "distance_from_its_Cl_to_Ru_ang": 3.02}}, "orbital_levels_from_the_vacuum_eV": {"about": "An empty level within 1.2 eV of the vacuum is left out.", "r²SCAN+rVV10": {"free_adsorbate": {"highest_filled": -8.42, "lowest_empty": -4.98}}}, "runs_below": "They are those on the slab with its adsorbate, and any that ran out of memory. The references' had like inputs, and are left out with their warnings. The first steps were stopped after six on purpose, which the DFT code can call a failure.", "run_times": ["relaxations with a learned potential, and not DFT (84 atoms): 22 s on one shared H100.", "search for poses with the learned potential PET-MAD-S 1.6.0 and D3 (84 atoms): 421 s on 16 vCPUs (Intel Xeon).", "r²SCAN+rVV10 first steps from several poses in the DFT code, 4 runs (84 atoms): 528 to 3,461 s each on 8 vCPUs (AMD EPYC, Intel Xeon).", "r²SCAN+rVV10 relaxation, 4 runs (84 atoms): 388 to 1,087 s each on 8 vCPUs (AMD EPYC, Intel Xeon).", "r²SCAN+rVV10 forces at displaced structures, for vibrations, in the DFT code (84 atoms): 1,715 s on 8 vCPUs (AMD EPYC).", "r²SCAN+rVV10 single point, 2 runs (84 atoms): 452 to 895 s each on 8 vCPUs (Intel Xeon).", "rev-vdW-DF2 relaxation, 2 runs (84 atoms): 115 to 196 s each on 8 vCPUs (AMD EPYC).", "rev-vdW-DF2 single point, 2 runs (84 atoms): 275 to 281 s each on 8 vCPUs (Intel Xeon).", "vdW-DF2 relaxation, 2 runs (84 atoms): 499 to 614 s each on 8 vCPUs (AMD EPYC).", "vdW-DF2 single point, 2 runs (84 atoms): 101 to 135 s each on 8 vCPUs (AMD EPYC)."]}